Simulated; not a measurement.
{"formula": "ZnO", "space_group": "P6_3mc", "property": "the elastic constants, and the bulk, shear and Young's moduli", "method": {"name": "small strains, starting from the crystal as relaxed in optB86b-vdW", "program": "VASP 6.6.1", "run_in": "optB86b-vdW", "as_run": ["VASP strained the relaxed crystal, in optB86b-vdW."], "in_general": "The cell is strained slightly along each independent direction, its atoms are relaxed, and the elastic constants are read from the stresses, in the ground state's own method and magnetic order. The moduli are Hill's means for a dense polycrystal at 0 K. They say how a perfect crystal gives at first, and nothing of when it yields or breaks. Our DFT code, VASP or ABINIT gives the forces and stresses, and our own scripts fit the constants to them. Outside our DFT code they also relax the atoms, and they correct VASP's stress for its cutoff."}, "notes": ["VASP strained the relaxed crystal, in optB86b-vdW."], "structure": {"cell": {"a": 3.251, "c": 5.254}, "sites": [["Zn", "2b", "1/3", "2/3", 0], ["O", "2b", "1/3", "2/3", 0.3786]], "relaxed_in": "optB86b-vdW", "starting_structure": "a measured one from the Crystallography Open Database"}, "values": {"bulk_modulus_in_GPa": 138, "shear_modulus_in_GPa": 40, "Young's_modulus_in_GPa": 109}, "notes_on_the_results": {"notes": ["Elastic constants in GPa (atoms relaxed under strains of about 1%, x along a and y in the plane of a and b): C₁₁ = 194, C₁₂ = 117, C₁₃ = 102, C₃₃ = 209, C₄₄ = 35.1.", "A polycrystal, by Hill's mean: bulk modulus 138 GPa, shear modulus 39.7 GPa, Young's modulus 109 GPa, Poisson's ratio 0.37."]}, "run_times": {"this_calculation": ["The learned potential PET-OMat, finite-difference Hessian to precondition DFT's relaxation, 4 runs (4 atoms): 11 to 12 s each on 4 vCPUs (AMD EPYC), summing to 47 s.", "VASP, optB86b-vdW relaxation in a fixed cell for the elastic constants, 4 runs (4 atoms, 1,352 k-points): from 57 s (3 steps) to 5.7 min (2 steps) on 16 vCPUs (AMD EPYC), summing to 13 min.", "Together these used 3.5 vCPU-hours."]}}